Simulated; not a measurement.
{"formula": "Ba2LaAg5S6", "space_group": "C2/m", "property": "point defect", "of": {"defect": "Ba on Ag's site", "site": ["Ag", "4i", 0.3563, 0, 0.0358]}, "method": {"name": "HSE06 supercell at one k-point, with the atoms held where r²SCAN left them after a search in PBEsol, and corrected for its size", "program": "VASP 6.6.1, with our DFT code for the band gap and the permittivities, and pydefect 0.10.1 for the correction"}, "notes": ["Only the nearest neighbours are listed, so longer bonds may be left out.", "A shallow level's depth isn't the hybrid's own, since the model takes its mass and permittivity from the study in r²SCAN.", "The remaining notes are on the crystal's structure and ground state.", "r²SCAN puts Cu's and Ag's filled d levels too high, so such a compound's gap is typically 0.6 to 1.1 eV too narrow, and can close."], "structure": {"cell": {"a": 14.033, "b": 4.266, "c": 11.261, "beta": 94.75}, "sites": [["Ag", "2a", 0, 0, 0], ["Ag", "4i", 0.0195, 0, 0.2533], ["Ag", "4i", 0.3563, 0, 0.0358], ["Ba", "4i", 0.251, 0, 0.709], ["La", "2d", 0, 0.5, 0.5], ["S", "4i", 0.1322, 0, 0.4477], ["S", "4i", 0.1581, 0, 0.0996], ["S", "4i", 0.414, 0, 0.2574]], "relaxed_in": "r²SCAN", "starting_structure": "a measured one from the Crystallography Open Database"}, "values": {"host_band_gap_eV": 2.25, "stable_charges": [1, 0], "transition_levels": [{"charges": "+1/0", "above_valence_band_eV": 2.21, "below_conduction_band_eV": 0.04, "kind": "shallow donor"}]}, "ground_state": {"method": "r²SCAN", "program": "our DFT code", "energy_above_hull_meV_per_atom": 0, "magnetic_order": "none"}, "notes_on_the_results": {"notes": ["Charges from +1 to −1 were calculated, in a supercell of 56 atoms whose images lie 9.5 Å apart. There, at one mean-value k-point, away from Γ, VASP relaxed 13 defect structures with PBEsol, and then, with r²SCAN, the best at each charge that the defect held. A relaxation stops, often at its first step in the second functional, once it is predicted to gain under 4 meV more in the first or 8 meV in the second, and that gain is counted. One that runs out of steps may have up to 50 meV left. The size correction (after Kumagai and Oba) uses a static permittivity of 13.2 to 14.9 by axis. Of two sites it is on the one that is lowest at a charge of +1, by 0.68 eV in PBEsol. Its other charges were started only there, and on another site its levels may differ.", "VASP then ran HSE06 on three of the defect's structures and on the perfect cell, with the atoms held. Those are the states that were stable in r²SCAN or might become so, and the hybrid hasn't tested any other charge. The valence-band top is the perfect cell's highest level, moved by r²SCAN's step from its k-point to the true top, and the gap of 2.3 eV is HSE06's by our DFT code.", "As the Fermi level rises through the gap, the defect's charge goes from +1 to 0. (+1/0) is shallow: no deeper state of its electron was found, and a hydrogen-like model with a calculated band mass of 0.61 free-electron masses binds it by roughly 0.042 eV. No negative state was found to be stable in the gap (though the crossing (+1/−1) lies only 0.10 eV inside the conduction band).", "Counting from the valence-band top, the study from r²SCAN's energies, in the same gap, has (+1/0) shallow, about 0.042 eV from the conduction-band bottom by a hydrogen-like model.", "At a charge of +1, it has 6 S at 3.03 to 3.45 Å and 6 Ag at 3.26 to 3.67 Å, where Ag had 4 S at 2.56 to 2.93 Å and 2 Ag at 2.98 Å (of which 1 S is now 4.41 Å away), and lies 1.5 Å off the site, and 2 Ag atoms have moved 1.2 Å away from the defect's site.", "It didn't settle on every site, so a lower one may have been missed. Much of the conduction-band bottom lies on La, whose 4f levels r²SCAN misplaces, so the defect's levels are less sure than usual. At a charge of −1 the extra electrons spread widely from each of the search's usual starting structures that settled in PBEsol, whose conduction band lies too low. So four distorted starting structures were relaxed again at a k-point where that band lies 0.24 eV higher. The lowest structure that kept those electrons localised gave no such state back at the usual k-point, with its atoms held. A DX centre isn't ruled out."], "on_the_method": {"known_error": "This sort of defect wasn't checked systematically, but donors' levels deeper than 0.1 eV were 0.3 eV from measured ones on average, and anion vacancies' 0.5 eV."}}, "run_times": {"this_property": ["Our DFT code, r²SCAN single point (14 atoms, 36 k-points): 9 s on 4 vCPUs (AMD EPYC 9R45).", "Our DFT code, HSE06 single point with band energies (14 atoms, 36 k-points, bands at 2 k-points): 2.4 min on 16 vCPUs (AMD EPYC).", "Our DFT code, r²SCAN single point with band energies (14 atoms, 60 k-points, bands at 4 k-points): 10 s on 4 vCPUs (AMD EPYC).", "Our DFT code, r²SCAN DFPT Γ-point phonons, permittivity and Born charges with their ground state (14 atoms, 60 k-points, further k-points of its own for the field's response): 69 s on 16 vCPUs (AMD EPYC).", "pydefect, finite-size charge corrections, 15 runs: 2 to 3 s each on 4 vCPUs (AMD EPYC), summing to 32 s.", "Its runs, timed or not, include those on the perfect crystal, and the semilocal search for the defect's structures."]}}